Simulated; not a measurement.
{"formula": "MgMo2O7", "space_group": "P2_1/c", "property": "Seebeck coefficient against doping and temperature", "of": {"carriers": "electrons"}, "method": {"name": "Boltzmann equation at a constant relaxation time, on r²SCAN's bands with spin–orbit coupling", "program": "The DFT code and BoltzTraP2 26.3.1", "known_error": "In our only tests with gaps over 1 eV in r²SCAN, on three oxides and TiCoSb, whose gaps reach 2.2 eV, it fell short of all 14 measured coefficients, typically by a third. Our checks add no k-points between the lines that a note describes, so a value can occasionally be off by several times what they show, above all where many bands cross near an edge, as in a supercell."}, "notes": ["Each mass is that of one parabolic band with as many electrons and the same conductivity or Seebeck coefficient.", "The values without an axis are for grains of all orientations side by side. In so low a symmetry the axes are the conductivity's principal ones, which are found anew at each doping and temperature.", "While one sign of carrier conducts, the coefficient depends on how the relaxation time changes with energy, and not on its length. The second set of values has scattering in proportion to the density of states, which in doped crystals missed measurements by more, nearly always falling short, and sometimes had the wrong sign.", "Doping only moves the Fermi level in the static crystal's bands, which is crude at 10²¹ per cm³. Phonon drag and polarons are left out, and whether the crystal can be so doped or so heated isn't calculated.", "The remaining notes are on the crystal's structure and ground state.", "In a wide-gap oxide of Ti, V, Nb, Ta, Mo or W, the gap in r²SCAN is typically 0 to 15% below the measured edge of absorption, by our tests."], "caution": "Some of these results are doubtful; see the notes after them.", "values": {"net_doping_per_cm3": [1e+18, 1e+19, 1e+20, 1e+21], "seebeck_coefficient_microvolt_per_K": {"300 K": [-705, -507, -310, -124], "600 K": [-769, -571, -373, -176], "900 K": [-799, -601, -402, -203]}, "seebeck_coefficient_with_scattering_by_density_of_states_microvolt_per_K": {"300 K": [-665, -467, -273, -104], "600 K": [-740, -542, -344, -149], "900 K": [-773, -574, -376, -177]}, "seebeck_coefficient_by_axis_microvolt_per_K": {"best conducting": {"300 K": [-716, -518, -321, -132], "600 K": [-774, -575, -377, -178], "900 K": [-800, -601, -402, -202]}, "second": {"300 K": [-655, -457, null, -92], "600 K": [-744, -546, -347, -153], "900 K": [-814, -615, -418, -228]}, "third": {"300 K": [-678, -479, null, -77], "600 K": [-753, -555, -358, -179], "900 K": [-780, -581, -383, -186]}}, "conductivity_over_relaxation_time_1e18_per_ohm_m_s": {"300 K": [0.0081, 0.081, 0.8, 7.1], "600 K": [0.0063, 0.063, 0.62, 5.7], "900 K": [0.0048, 0.048, 0.48, 4.4]}, "conductivity_over_relaxation_time_by_axis_1e18_per_ohm_m_s": {"best conducting": {"300 K": [0.019, 0.19, 1.9, 18], "600 K": [0.016, 0.16, 1.6, 14], "900 K": [0.012, 0.12, 1.2, 11]}, "second": {"300 K": [0.0028, 0.028, 0.26, 2.0], "600 K": [0.0017, 0.017, 0.16, 1.4], "900 K": [0.0012, 0.012, 0.12, 1.1]}, "third": {"300 K": [0.0027, 0.027, 0.26, 1.6], "600 K": [0.0016, 0.016, 0.15, 1.3], "900 K": [0.0012, 0.012, 0.11, 1.0]}}, "fermi_level_above_the_conduction_band_bottom_eV": {"300 K": [-0.15, -0.09, -0.03, 0.05], "600 K": [-0.36, -0.24, -0.12, 0.02], "900 K": [-0.59, -0.41, -0.23, -0.04]}, "conductivity_mass_in_electron_masses": {"300 K": [3.5, 3.5, 3.5, 4.0], "600 K": [4.5, 4.5, 4.5, 4.9], "900 K": [5.8, 5.8, 5.9, 6.4]}, "seebeck_mass_in_electron_masses": {"300 K": [5.2, 5.2, 5.1, 4.7], "600 K": [4.2, 4.2, 4.2, 3.9], "900 K": [3.6, 3.6, 3.5, 3.3]}, "highest_power_factor_over_relaxation_time_1e10_W_per_m_K2_s": {"300 K": 12, "600 K": 18, "900 K": 18}, "doping_at_that_power_factor_per_cm3": {"300 K": 6e+20, "600 K": 9e+20, "900 K": 1e+21}, "seebeck_coefficient_at_that_power_factor_microvolt_per_K": {"300 K": -168, "600 K": -186, "900 K": -203}, "gap_of_these_bands_eV": 4.05}, "structure": {"cell": {"a": 8.139, "b": 5.708, "c": 15.038, "beta": 114.98}, "sites": [["Mg", "4e", 0.0145, 0.1271, 0.41], ["Mo", "4e", 0.2469, 0.626, 0.3633], ["Mo", "4e", 0.2914, 0.1341, 0.1276], ["O", "4e", 0.1102, 0.6133, 0.2388], ["O", "4e", 0.1392, 0.1341, 0.5651], ["O", "4e", 0.1767, 0.6301, 0.5966], ["O", "4e", 0.1945, 0.1088, 0.9216], ["O", "4e", 0.1975, 0.6194, 0.909], ["O", "4e", 0.3533, 0.1754, 0.2495], ["O", "4e", 0.4929, 0.6273, 0.3907]], "relaxed_in": "r²SCAN", "starting_structure": "a measured one from the Crystallography Open Database"}, "ground_state": {"method": "r²SCAN", "program": "dft", "energy_above_hull_meV_per_atom": 6, "magnetic_order": "none"}, "notes_on_the_results": {"notes": ["The bands have a gap of 4.05 eV, against a gap of 4.05 eV without spin–orbit coupling.", "The sums count the calculated bands' states within 1.2 eV of the band edges, with BoltzTraP2's limit on the Fermi function's argument (fd._FD_XMAX) set to 60. For the second set, our script finds the mean squared velocity at each energy in bins of 0.005 meV, on up to eight randomly shifted k-meshes.", "BoltzTraP2 interpolated the bands from 819 k-points that symmetry leaves distinct, and misses further points near the edges by about 1 meV. The crystal's lattice planes lie up to 13.6 Å apart, so each k-point near a band edge was put on a line of 16 across the zone, at right angles to those planes. As a check, the sums were repeated with lines of half as many, and with a Fourier series that is smoother from one line to the next, each time with other random shifts. That changes the given tables of Seebeck coefficients and conductivities by 2% or less, with a coefficient's size taken as at least 86 μV/K and at most 500. Any that it changes by over 5%, or doesn't give, is null, as is an axis's coefficient wherever its conductivity is. So is any mass or power factor that rests on one, or itself changes by over 10%, or whose best doping isn't settled.", "The highest power factor is sought among the dopings of 10¹⁷ to 10²¹ per cm³ that give the coefficient the carriers' own sign, and leave the Fermi level within 0.5 eV of the gap. At 900 K it is still rising at one of those limits."]}, "run_times": {"this_property": ["r²SCAN+SOC single point with band energies, 9 runs (40 atoms, 18 k-points): from 59 s (bands at 25 k-points) to 7.0 min (bands at 105 k-points) on 16 vCPUs, summing to 37 min.", "BoltzTraP2, band interpolation and Boltzmann transport, 3 runs (40 atoms, 50 bands): from 29 s (415 irreducible k-points) to 47 s (819 irreducible k-points) on 4 vCPUs (AMD EPYC), summing to 1.9 min.", "Together these used 10 vCPU-hours."]}}